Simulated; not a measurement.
{"formula": "SrRh2Si2", "space_group": "I4/mmm", "property": "Bader charges", "method": {"name": "r²SCAN, with Bader's analysis of the density", "program": "our DFT code", "known_error": "In our tests on over 100 crystals, our DFT code's and VASP's mean charges of an element differed by 0.01 e in the median, and by about 0.3 e at most, in perchlorates, where our DFT code's match a calculation with all the electrons."}, "notes": ["A Bader charge is not an oxidation state: in a salt it's usually smaller, and in an alloy it also counts how the atoms share the space.", "Our own script averages the atoms' charges, and gives any maximum of the density on a bond between two like atoms of a non-metal or metalloid to those atoms.", "Electrons between the atoms, as in an electride, count as an atom's unless the density has a maximum there."], "caution": "The crystal's structure or ground state is in some doubt; see the notes after the results.", "values": {"mean_charges_e": {"Sr": 1.39, "Rh": -0.99, "Si": 0.29}, "mean_basin_volumes_Å3": {"Sr": 17.2, "Rh": 20.1, "Si": 16.3}}, "structure": {"cell": {"a": 4.117, "c": 10.608}, "sites": [["Sr", "2a", 0, 0, 0], ["Rh", "4d", 0, 0.5, 0.25], ["Si", "4e", 0, 0, 0.3632]], "relaxed_in": "r²SCAN", "starting_structure": "a calculated one, made by putting other elements into a structure from the Materials Project or the Crystallography Open Database and relaxing it with the learned potential PET-OMat"}, "ground_state": {"method": "r²SCAN", "program": "our DFT code", "energy_above_hull_meV_per_atom": 0, "magnetic_order": "none"}, "notes_on_the_results": {"notes": ["The remaining notes are on the crystal's structure and ground state.", "Learned potentials relaxed some other structures of this formula and put them higher, and DFT didn't calculate them, so one may still be lower."]}, "run_times": {"this_property": ["Our DFT code, r²SCAN single point with Bader charges (5 atoms, 972 k-points): 9 s on 4 vCPUs (AMD EPYC)."]}}